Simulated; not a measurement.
{"formula": "CdSnAs2", "space_group": "I-42d", "property": "point defect", "of": {"defect": "interstitial H"}, "method": {"name": "r²SCAN+rVV10 supercell at one k-point, searched from several starting structures in PBEsol, corrected for its size, and set against HSE06's band edges, with the energies of the states that are stable or nearly so from a larger supercell of 96 atoms", "program": "VASP 6.6.1, with our DFT code for the band edges and the permittivity, and pydefect 0.10.1 for the correction", "known_error": "Hydrogen's levels were 0.07 eV from measured ones on average in eight semiconductors; formation energies were 0.5 eV off for Schottky and Frenkel pairs, nearly all in halides, and a like calculation of neutral oxygen vacancies was 0.8 eV off; those tests had no larger supercell and no host whose gap r²SCAN closes."}, "notes": ["H₂ is taken as no richer than at 1000 K and 1 bar, and all else is at 0 K.", "The values leave out spin–orbit coupling."], "caution": "Some of these results are doubtful; see the notes after them.", "values": {"host_band_gap_eV": 0.27, "stable_charges": [1, 0], "transition_levels": [{"charges": "+1/0", "above_valence_band_eV": 0.27, "below_conduction_band_eV": 0.0, "kind": "shallow donor"}], "formation_energy_with_fermi_level_at_valence_band_top_eV": {"+1": 1.04, "0": 1.31}, "formation_energy_with_fermi_level_in_mid_gap_eV": 1.18, "growth_for_these_energies": {"favours_the_defect": "most", "chemical_potentials_from_elements_at_0_K_eV": {"H": -0.71}, "in_equilibrium_with": ["H₂ gas at 1000 K and 1 bar"]}}, "structure": {"cell": {"a": 6.116, "c": 11.964}, "sites": [["Cd", "4a", 0, 0, 0], ["Sn", "4b", 0, 0, 0.5], ["As", "8d", 0.2541, 0.25, 0.125]], "relaxed_in": "r²SCAN+rVV10", "starting_structure": "a calculated one from the Materials Project"}, "ground_state": {"method": "r²SCAN+rVV10", "program": "our DFT code", "energy_above_hull_meV_per_atom": 0, "magnetic_order": "none"}, "notes_on_the_results": {"notes": ["Charges from +1 to −1 were calculated, in a supercell of 48 atoms whose images lie 11.4 Å apart. There, at one mean-value k-point, away from Γ, VASP relaxed 14 defect structures with PBEsol, and then, with r²SCAN+rVV10, the best at each charge that the defect held. A relaxation stops, often at its first step in the second functional, once it is predicted to gain under 4 meV more in the first or 8 meV in the second, and that gain is counted. One that runs out of steps may have up to 50 meV left. The size correction (after Kumagai and Oba) uses a static permittivity of 15.5 to 17.0 by axis, from our DFT code's perturbation theory with r²SCAN. That functional gives this crystal next to no gap, so the permittivity is a rough one, from a coarse k-mesh that avoids the points of high symmetry.", "Aligned by the mean electrostatic potential, HSE06's valence-band top lies 0.14 eV below r²SCAN+rVV10's, and its conduction-band bottom 0.11 eV above r²SCAN+rVV10's, whose gap is 0.02 eV with the supercell's settings. Since its bands meet or nearly do, r²SCAN+rVV10's edges needn't be the same states as HSE06's, so whatever rests on them is rough. Unless it is said below, a deep level stays put while those edges move, so its depth changes by that edge's shift.", "With r²SCAN+rVV10, VASP also relaxed the states that are stable or nearly so in a larger supercell, of 96 atoms whose images lie 14.3 Å apart, and corrected them likewise. That changed their energies by +0.02 eV at +1. The results include those changes, while the structures and any other state's energy are the first cell's. Counting from the valence-band top, the first cell alone gave (+1/0) shallow, under 0.01 eV from the conduction-band bottom by a hydrogen-like model.", "The level (+1/0) is shallow: no deeper state of its electron was found by a search that began in PBEsol, and a hydrogen-like model with a calculated band mass of 0.051 free-electron masses binds it by under 0.01 eV.", "At a charge of +1, it has 1 As at 1.55 Å.", "With the Fermi level at the valence-band top, the formation energy is 2.65 eV at a charge of −1. By these runs that charge is never stable, and in a larger cell the defect may not keep it.", "Only its likeliest places were calculated, so a lower one may have been missed. With so narrow a gap in r²SCAN the bands are far from parabolic, so the band mass is rough, and so is a shallow level's depth. Only the nearest neighbours are listed, so longer bonds may be left out.", "The remaining notes are on the crystal's structure and ground state.", "The ground state's bands, in r²SCAN+rVV10, touch or overlap only slightly, and that functional can close a real gap."]}, "run_times": {"this_property": ["Our DFT code, r²SCAN single point, 2 runs (8 atoms): 5 s (75 k-points) and 12 s (432 k-points) on 4 vCPUs (AMD EPYC).", "Our DFT code, r²SCAN single point with band energies, 2 runs (8 atoms, 200 k-points): 11 s (bands at 112 k-points) and 23 s (bands at 301 k-points) on 16 vCPUs (Intel Xeon).", "Our DFT code, r²SCAN single point with band energies, 3 runs (8 atoms): from 7 s (75 k-points, bands at 4 k-points) to 15 s (200 k-points, bands at 15 k-points) on 4 vCPUs (AMD EPYC), summing to 31 s.", "Our DFT code, HSE06 single point (8 atoms, 75 k-points): 20 s on 16 vCPUs (AMD EPYC).", "Our DFT code, HSE06 single point with band energies, 3 runs (8 atoms, 75 k-points, bands at 3 k-points): 41 to 86 s each on 16 vCPUs, summing to 3.5 min.", "Our DFT code, r²SCAN DFPT permittivity and Born charges with their ground state (8 atoms, 32 k-points): 4.8 min on 4 vCPUs (AMD EPYC).", "Our DFT code, r²SCAN DFPT Γ-point phonons with their ground state (8 atoms, 32 k-points): 13 min on 4 vCPUs (AMD EPYC).", "pydefect, finite-size charge corrections, 14 runs: 2 to 3 s each on 4 vCPUs, summing to 31 s.", "Its runs, timed or not, include those on the perfect crystal, and any on an element, but not those behind its hull of competing phases."]}}